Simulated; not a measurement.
{"series": "H, at the dangling bond that H166 leaves in a stack of Si₃N₄ on the polar faces of Al₀.₂₅Ga₀.₇₅N, and in stacks of the same bonding, by the channel's share of Al", "what_changes": "the channel's share of Al", "about": "These values are gathered from the members' own records, and the series may have further members that aren't given here. A pair of members is compared in the methods that have both. The methods disagree on it if two put it in opposite orders, each by more than any stated margin, and it's otherwise too close to tell if one is within that margin. Signs are counted likewise. A percentage is null where the mean size is within the margin. Agreement between methods doesn't show that they're right.", "quantities": [{"quantity": "the binding energy against the free atoms or radicals, in eV, with the Fermi level at mid-gap in the material that each member names", "methods_and_checks": [{"for": ["0%: a dangling bond on Si, backed by three N, with GaN"], "about": "Plane-wave PAW DFT, with waves that fade out about a cutoff of 510 eV and end at 561, the one k-point (¼, ¼, ¼) and 0.01 eV of Gaussian smearing. The meta-GGA r²SCAN and the screened hybrid HSE06 each relaxed all the atoms, at a fixed lattice. The learned potential PET-MAD proposed the forms. Each defect is in its lowest held charge, and a group such as OH is whole unless a note says otherwise. A layer's band edges are calculated apart, in the same functional on a k-mesh, and lined up by the potential at its inner atoms. They are the bulk material's, and lack a thin layer's confinement, though a monolayer's are those of the lone sheet. A crystal's have r²SCAN's shift from spin–orbit coupling, which nothing else has, and a glass's lie in the tails of its bands. Against 10 measured activation energies of H₂'s reaction with dangling bonds and of the H's loss, with zero-point terms, HSE06 was 0.35 eV off on average (16% of their size). That missed our marks, but beat predicting no change between like cases. The others' mean misses were: HISS 0.36 eV (17%), r²SCAN 0.39 eV (18%). At the Si and Ge of a channel, its barriers counted from H₂ in the gas were on average 0.33 eV too low (21%), and its energies to free an H atom 0.48 eV too high (18%). Some of the measured barriers count from H₂ dissolved in the oxide, which could move that first error by 0.1 eV (6%) either way. Those are all in Si, SiGe, SiC or SiO₂, and no other material's, passivant's or step's energy was checked. r²SCAN's anharmonic X–H stretches were on average 2.6% from 12 measured ones, some of them on free surfaces. That failed our check, as it did no better between like cases than predicting no change. Against 10 measured levels of dangling bonds at Si and SiC under SiO₂, HSE06 was 0.58 eV off on average (28% of the gap). That failed our check, as it did no better between like cases than predicting no change. On Si its +1/0 levels were on average 0.31 eV too low (28%), and its 0/−1 levels 0.13 eV too high (12%). On SiC those of a C adatom over a second-layer C, which may not be the measured centre, were 2.01 eV too high (62%). On the hollow site, which was tried afterwards, its +1/0 level was 0.43 eV too low (13%), and its 0/−1 level 0.92 eV too high (28%). Against 46 measured levels of main-group defects in bulk crystals, placed in the middle of such stacks' channels, HSE06 gave a value for 43, and was 0.13 eV off on average (7% of the gap). That missed our marks, but beat predicting no change between like cases. Against 24 measured levels of transition metals placed likewise, HSE06 was 0.18 eV off on average (13% of the gap). That passed our check. Against 9 measured levels in insulators, which are less surely assigned, HSE06 gave a value for 7, and was 0.54 eV off on average (8% of the insulator's calculated gap), mostly too low. That missed our marks, but beat predicting no change between like cases. Against 36 measured valence offsets at insulators, HSE06 was 0.73 eV off on average (36% of their size), mostly too low. That missed our marks, but beat predicting no change between like cases. HSE06's isotropic hyperfine couplings were a median of 22% from 9 measured ones. That missed our marks, but beat predicting no change between like cases. For Si₃N₄ on the polar faces of GaN, the HSE06 barrier for holes from amorphous Si₃N₄ into GaN, at its (0001) face, is 0.10 eV (23%) over the median of 4 laboratories' measurements, which span 1.6 eV. For Si₃N₄ on the polar faces of GaN, the HSE06 barrier for holes from GaN into amorphous Si₃N₄, at its (000-1) face, is 0.51 eV (11% of the latter layer's calculated gap) under the median of 2 laboratories' measurements. At the nitride's K centre (a dangling bond on Si with three N behind it), HSE06 had the neutral's spin on that Si, as measured, at 6 of 6 sites, and the measured negative U at 2 of 6 sites (with no value at 1). The mean of its two levels was 1.22 eV too low (27% of the gap). This is no independent check. "}, {"for": ["25%: a dangling bond on Si, backed by three N, with Al₀.₂₅Ga₀.₇₅N"], "about": "Plane-wave PAW DFT, with waves that fade out about a cutoff of 510 eV and end at 561, the one k-point (¼, ¼, ¼) and 0.01 eV of Gaussian smearing. The meta-GGA r²SCAN and the screened hybrid HSE06 each relaxed all the atoms, at a fixed lattice. The learned potential PET-MAD proposed the forms. Each defect is in its lowest held charge, and a group such as OH is whole unless a note says otherwise. A layer's band edges are calculated apart, in the same functional on a k-mesh, and lined up by the potential at its inner atoms. They are the bulk material's, and lack a thin layer's confinement, though a monolayer's are those of the lone sheet. A crystal's have r²SCAN's shift from spin–orbit coupling, which nothing else has, and a glass's lie in the tails of its bands. Against 10 measured activation energies of H₂'s reaction with dangling bonds and of the H's loss, with zero-point terms, HSE06 was 0.35 eV off on average (16% of their size). That missed our marks, but beat predicting no change between like cases. The others' mean misses were: HISS 0.36 eV (17%), r²SCAN 0.39 eV (18%). At the Si and Ge of a channel, its barriers counted from H₂ in the gas were on average 0.33 eV too low (21%), and its energies to free an H atom 0.48 eV too high (18%). Some of the measured barriers count from H₂ dissolved in the oxide, which could move that first error by 0.1 eV (6%) either way. Those are all in Si, SiGe, SiC or SiO₂, and no other material's, passivant's or step's energy was checked. r²SCAN's anharmonic X–H stretches were on average 2.6% from 12 measured ones, some of them on free surfaces. That failed our check, as it did no better between like cases than predicting no change. Against 10 measured levels of dangling bonds at Si and SiC under SiO₂, HSE06 was 0.58 eV off on average (28% of the gap). That failed our check, as it did no better between like cases than predicting no change. On Si its +1/0 levels were on average 0.31 eV too low (28%), and its 0/−1 levels 0.13 eV too high (12%). On SiC those of a C adatom over a second-layer C, which may not be the measured centre, were 2.01 eV too high (62%). On the hollow site, which was tried afterwards, its +1/0 level was 0.43 eV too low (13%), and its 0/−1 level 0.92 eV too high (28%). Against 46 measured levels of main-group defects in bulk crystals, placed in the middle of such stacks' channels, HSE06 gave a value for 43, and was 0.13 eV off on average (7% of the gap). That missed our marks, but beat predicting no change between like cases. Against 24 measured levels of transition metals placed likewise, HSE06 was 0.18 eV off on average (13% of the gap). That passed our check. Against 9 measured levels in insulators, which are less surely assigned, HSE06 gave a value for 7, and was 0.54 eV off on average (8% of the insulator's calculated gap), mostly too low. That missed our marks, but beat predicting no change between like cases. Against 36 measured valence offsets at insulators, HSE06 was 0.73 eV off on average (36% of their size), mostly too low. That missed our marks, but beat predicting no change between like cases. HSE06's isotropic hyperfine couplings were a median of 22% from 9 measured ones. That missed our marks, but beat predicting no change between like cases. For Si₃N₄ on the polar faces of Al₀.₂₅Ga₀.₇₅N, the HSE06 barrier for holes from Al₀.₂₅Ga₀.₇₅N into amorphous Si₃N₄, at its (0001) face, is 0.83 eV (19% of the latter layer's calculated gap) under one laboratory's measurement. For Si₃N₄ on the polar faces of Al₀.₂₅Ga₀.₇₅N, the HSE06 barrier for electrons from Al₀.₂₅Ga₀.₇₅N into amorphous Si₃N₄, at its (0001) face, is 0.70 eV (94%) over one laboratory's measurement. At the nitride's K centre (a dangling bond on Si with three N behind it), HSE06 had the neutral's spin on that Si, as measured, at 6 of 6 sites, and the measured negative U at 2 of 6 sites (with no value at 1). The mean of its two levels was 1.22 eV too low (27% of the gap). This is no independent check. "}], "members": [{"member": "0%: a dangling bond on Si, backed by three N, with GaN", "note": "At the valence edge the capped site is only metastable, as HSE06 puts it 3.41 eV over the bare defect and a separate proton. The energies given are the capped site's, and no form with the H as a proton beside the bare defect is counted.", "HSE06": 4.0, "HISS": 4.1, "r²SCAN": 4.02}, {"member": "25%: a dangling bond on Si, backed by three N, with Al₀.₂₅Ga₀.₇₅N", "note": "At the valence edge the capped site is only metastable, as HSE06 puts it 2.43 eV over the bare defect and a separate proton. The energies given are the capped site's, and no form with the H as a proton beside the bare defect is counted.", "HSE06": 4.0, "HISS": 4.1, "r²SCAN": 4.02}], "agreement": {"margin": 0.05, "all methods": {"on_each_member's_sign": {"agree": 2, "disagree": 0}, "on_each_pair's_order": {"agree": 0, "disagree": 0, "too_close_to_tell": 1}}, "HISS against HSE06": {"on_each_member's_sign": {"agree": 2, "disagree": 0}, "on_each_pair's_order": {"agree": 0, "disagree": 0, "too_close_to_tell": 1}, "mean_difference": 0.1, "mean_absolute_difference_as_percent_of_the_mean_size": 2.5, "mean_absolute_difference_in_changes_between_members_as_percent_of_their_mean_size": null}, "r²SCAN against HSE06": {"on_each_member's_sign": {"agree": 2, "disagree": 0}, "on_each_pair's_order": {"agree": 0, "disagree": 0, "too_close_to_tell": 1}, "mean_difference": 0.02, "mean_absolute_difference_as_percent_of_the_mean_size": 0.5, "mean_absolute_difference_in_changes_between_members_as_percent_of_their_mean_size": null}}}, {"quantity": "the energy that passivation takes up, in eV, with atoms exchanged with their elements and the Fermi level at mid-gap in the material that each member names", "methods_and_checks": [{"for": ["0%: a dangling bond on Si, backed by three N, with GaN"], "about": "Plane-wave PAW DFT, with waves that fade out about a cutoff of 510 eV and end at 561, the one k-point (¼, ¼, ¼) and 0.01 eV of Gaussian smearing. The meta-GGA r²SCAN and the screened hybrid HSE06 each relaxed all the atoms, at a fixed lattice. The learned potential PET-MAD proposed the forms. Each defect is in its lowest held charge, and a group such as OH is whole unless a note says otherwise. A layer's band edges are calculated apart, in the same functional on a k-mesh, and lined up by the potential at its inner atoms. They are the bulk material's, and lack a thin layer's confinement, though a monolayer's are those of the lone sheet. A crystal's have r²SCAN's shift from spin–orbit coupling, which nothing else has, and a glass's lie in the tails of its bands. Against 10 measured activation energies of H₂'s reaction with dangling bonds and of the H's loss, with zero-point terms, HSE06 was 0.35 eV off on average (16% of their size). That missed our marks, but beat predicting no change between like cases. The others' mean misses were: HISS 0.36 eV (17%), r²SCAN 0.39 eV (18%). At the Si and Ge of a channel, its barriers counted from H₂ in the gas were on average 0.33 eV too low (21%), and its energies to free an H atom 0.48 eV too high (18%). Some of the measured barriers count from H₂ dissolved in the oxide, which could move that first error by 0.1 eV (6%) either way. Those are all in Si, SiGe, SiC or SiO₂, and no other material's, passivant's or step's energy was checked. r²SCAN's anharmonic X–H stretches were on average 2.6% from 12 measured ones, some of them on free surfaces. That failed our check, as it did no better between like cases than predicting no change. Against 10 measured levels of dangling bonds at Si and SiC under SiO₂, HSE06 was 0.58 eV off on average (28% of the gap). That failed our check, as it did no better between like cases than predicting no change. On Si its +1/0 levels were on average 0.31 eV too low (28%), and its 0/−1 levels 0.13 eV too high (12%). On SiC those of a C adatom over a second-layer C, which may not be the measured centre, were 2.01 eV too high (62%). On the hollow site, which was tried afterwards, its +1/0 level was 0.43 eV too low (13%), and its 0/−1 level 0.92 eV too high (28%). Against 46 measured levels of main-group defects in bulk crystals, placed in the middle of such stacks' channels, HSE06 gave a value for 43, and was 0.13 eV off on average (7% of the gap). That missed our marks, but beat predicting no change between like cases. Against 24 measured levels of transition metals placed likewise, HSE06 was 0.18 eV off on average (13% of the gap). That passed our check. Against 9 measured levels in insulators, which are less surely assigned, HSE06 gave a value for 7, and was 0.54 eV off on average (8% of the insulator's calculated gap), mostly too low. That missed our marks, but beat predicting no change between like cases. Against 36 measured valence offsets at insulators, HSE06 was 0.73 eV off on average (36% of their size), mostly too low. That missed our marks, but beat predicting no change between like cases. HSE06's isotropic hyperfine couplings were a median of 22% from 9 measured ones. That missed our marks, but beat predicting no change between like cases. For Si₃N₄ on the polar faces of GaN, the HSE06 barrier for holes from amorphous Si₃N₄ into GaN, at its (0001) face, is 0.10 eV (23%) over the median of 4 laboratories' measurements, which span 1.6 eV. For Si₃N₄ on the polar faces of GaN, the HSE06 barrier for holes from GaN into amorphous Si₃N₄, at its (000-1) face, is 0.51 eV (11% of the latter layer's calculated gap) under the median of 2 laboratories' measurements. At the nitride's K centre (a dangling bond on Si with three N behind it), HSE06 had the neutral's spin on that Si, as measured, at 6 of 6 sites, and the measured negative U at 2 of 6 sites (with no value at 1). The mean of its two levels was 1.22 eV too low (27% of the gap). This is no independent check. "}, {"for": ["25%: a dangling bond on Si, backed by three N, with Al₀.₂₅Ga₀.₇₅N"], "about": "Plane-wave PAW DFT, with waves that fade out about a cutoff of 510 eV and end at 561, the one k-point (¼, ¼, ¼) and 0.01 eV of Gaussian smearing. The meta-GGA r²SCAN and the screened hybrid HSE06 each relaxed all the atoms, at a fixed lattice. The learned potential PET-MAD proposed the forms. Each defect is in its lowest held charge, and a group such as OH is whole unless a note says otherwise. A layer's band edges are calculated apart, in the same functional on a k-mesh, and lined up by the potential at its inner atoms. They are the bulk material's, and lack a thin layer's confinement, though a monolayer's are those of the lone sheet. A crystal's have r²SCAN's shift from spin–orbit coupling, which nothing else has, and a glass's lie in the tails of its bands. Against 10 measured activation energies of H₂'s reaction with dangling bonds and of the H's loss, with zero-point terms, HSE06 was 0.35 eV off on average (16% of their size). That missed our marks, but beat predicting no change between like cases. The others' mean misses were: HISS 0.36 eV (17%), r²SCAN 0.39 eV (18%). At the Si and Ge of a channel, its barriers counted from H₂ in the gas were on average 0.33 eV too low (21%), and its energies to free an H atom 0.48 eV too high (18%). Some of the measured barriers count from H₂ dissolved in the oxide, which could move that first error by 0.1 eV (6%) either way. Those are all in Si, SiGe, SiC or SiO₂, and no other material's, passivant's or step's energy was checked. r²SCAN's anharmonic X–H stretches were on average 2.6% from 12 measured ones, some of them on free surfaces. That failed our check, as it did no better between like cases than predicting no change. Against 10 measured levels of dangling bonds at Si and SiC under SiO₂, HSE06 was 0.58 eV off on average (28% of the gap). That failed our check, as it did no better between like cases than predicting no change. On Si its +1/0 levels were on average 0.31 eV too low (28%), and its 0/−1 levels 0.13 eV too high (12%). On SiC those of a C adatom over a second-layer C, which may not be the measured centre, were 2.01 eV too high (62%). On the hollow site, which was tried afterwards, its +1/0 level was 0.43 eV too low (13%), and its 0/−1 level 0.92 eV too high (28%). Against 46 measured levels of main-group defects in bulk crystals, placed in the middle of such stacks' channels, HSE06 gave a value for 43, and was 0.13 eV off on average (7% of the gap). That missed our marks, but beat predicting no change between like cases. Against 24 measured levels of transition metals placed likewise, HSE06 was 0.18 eV off on average (13% of the gap). That passed our check. Against 9 measured levels in insulators, which are less surely assigned, HSE06 gave a value for 7, and was 0.54 eV off on average (8% of the insulator's calculated gap), mostly too low. That missed our marks, but beat predicting no change between like cases. Against 36 measured valence offsets at insulators, HSE06 was 0.73 eV off on average (36% of their size), mostly too low. That missed our marks, but beat predicting no change between like cases. HSE06's isotropic hyperfine couplings were a median of 22% from 9 measured ones. That missed our marks, but beat predicting no change between like cases. For Si₃N₄ on the polar faces of Al₀.₂₅Ga₀.₇₅N, the HSE06 barrier for holes from Al₀.₂₅Ga₀.₇₅N into amorphous Si₃N₄, at its (0001) face, is 0.83 eV (19% of the latter layer's calculated gap) under one laboratory's measurement. For Si₃N₄ on the polar faces of Al₀.₂₅Ga₀.₇₅N, the HSE06 barrier for electrons from Al₀.₂₅Ga₀.₇₅N into amorphous Si₃N₄, at its (0001) face, is 0.70 eV (94%) over one laboratory's measurement. At the nitride's K centre (a dangling bond on Si with three N behind it), HSE06 had the neutral's spin on that Si, as measured, at 6 of 6 sites, and the measured negative U at 2 of 6 sites (with no value at 1). The mean of its two levels was 1.22 eV too low (27% of the gap). This is no independent check. "}], "members": [{"member": "0%: a dangling bond on Si, backed by three N, with GaN", "note": "At the valence edge the capped site is only metastable, as HSE06 puts it 3.41 eV over the bare defect and a separate proton. The energies given are the capped site's, and no form with the H as a proton beside the bare defect is counted.", "HSE06": -1.73, "HISS": -1.83, "r²SCAN": -1.69}, {"member": "25%: a dangling bond on Si, backed by three N, with Al₀.₂₅Ga₀.₇₅N", "note": "At the valence edge the capped site is only metastable, as HSE06 puts it 2.43 eV over the bare defect and a separate proton. The energies given are the capped site's, and no form with the H as a proton beside the bare defect is counted.", "HSE06": -1.73, "HISS": -1.83, "r²SCAN": -1.69}], "agreement": {"margin": 0.05, "all methods": {"on_each_member's_sign": {"agree": 2, "disagree": 0}, "on_each_pair's_order": {"agree": 0, "disagree": 0, "too_close_to_tell": 1}}, "HISS against HSE06": {"on_each_member's_sign": {"agree": 2, "disagree": 0}, "on_each_pair's_order": {"agree": 0, "disagree": 0, "too_close_to_tell": 1}, "mean_difference": -0.1, "mean_absolute_difference_as_percent_of_the_mean_size": 5.8, "mean_absolute_difference_in_changes_between_members_as_percent_of_their_mean_size": null}, "r²SCAN against HSE06": {"on_each_member's_sign": {"agree": 2, "disagree": 0}, "on_each_pair's_order": {"agree": 0, "disagree": 0, "too_close_to_tell": 1}, "mean_difference": 0.04, "mean_absolute_difference_as_percent_of_the_mean_size": 2.3, "mean_absolute_difference_in_changes_between_members_as_percent_of_their_mean_size": null}}}]}